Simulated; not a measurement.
{"material": "amorphous Hf₈₃Al₁₇ oxide", "nominal_atomic_percent": {"Al": 5.83, "Hf": 28.47, "O": 65.69}, "how_its_cells_were_made": "The learned potential PET-MAD-S 1.6 cooled 6 melts of about 102 atoms (starting temperature 4100 to 4500 K) at 90 to 98 K/ps, with its pressure corrected to DFT's, to 45% of their starting temperature, and then to 300 K in a few ps. VASP, in r²SCAN+rVV10 without spin, then relaxed each glass's atoms and volume at 0 K. Springs kept the hot anions from pairing. So fast a quench leaves more disorder than a real glass has, and the composition may really crystallise or unmix.", "cell": "Number 5 of 6. One cell's values scatter about the glass's.", "atoms_in_the_cell": {"Al": 6, "Hf": 29, "O": 67}, "structure": {"method": "A learned potential's quench, last relaxed in r²SCAN+rVV10 by our DFT code.", "cubic_cell_side_angstrom": 10.759, "positions_angstrom": {"Al": [[8.55, 8.39, 5.94], [7.72, 5.86, 4.31], [5.68, 10.2, 4.76], [3.14, 10.05, 1.26], [5.93, 7.74, 5.81], [3.5, 5.57, 6.16]], "Hf": [[3.23, 4.16, 2.85], [9.3, 3.9, 6.62], [7.27, 6.42, 8.77], [0.19, 9.89, 0.54], [5.79, 1.77, 1.87], [7.19, 2.34, 4.64], [2.03, 3.87, 8.18], [5.16, 7.47, 2.74], [8.12, 9.8, 3.01], [8.75, 7.04, 1.1], [9.19, 2.06, 1.91], [1.36, 6.91, 10.32], [1.33, 1.46, 3.09], [10.16, 4.7, 3.33], [5.91, 3.43, 8.04], [5.75, 0.25, 7.69], [2.6, 9.69, 4.75], [4.29, 5.81, 10.33], [3.09, 2.13, 0.09], [0.32, 6.77, 5.6], [9.83, 0.35, 5.51], [2.43, 0.7, 7.49], [1.63, 6.93, 2.59], [7.78, 1.06, 10.03], [3.78, 8.4, 7.86], [10.18, 9.58, 8.22], [6.11, 8.74, 0.01], [4.08, 2.65, 5.58], [10.01, 4.18, 10.19]], "O": [[3.9, 10.3, 8.58], [9.91, 3.95, 1.44], [1.8, 7.86, 4.5], [7.04, 8.93, 4.82], [10.7, 6.51, 0.96], [10.53, 3.58, 8.16], [4.48, 8.92, 4.21], [6.13, 6.57, 4.38], [1.69, 8.52, 1.24], [2.73, 2.53, 3.95], [0.96, 5.11, 9.59], [4.45, 6.98, 6.49], [2.57, 10.51, 2.88], [8.63, 0.87, 3.86], [7.12, 1.76, 8.23], [7.46, 2.79, 2.61], [5.86, 5.07, 9.25], [3.66, 0.48, 5.68], [8.89, 2.07, 6.09], [1.95, 0.13, 0.21], [9.52, 10.46, 9.89], [8.86, 6.73, 5.29], [3.8, 4.56, 4.78], [6.35, 0.73, 5.77], [4.3, 0.69, 0.93], [1.38, 4.88, 2.89], [0.95, 0.28, 4.78], [3.96, 4.29, 7.31], [0.56, 8.61, 9.59], [1.85, 5.83, 6.71], [8.67, 5.59, 10.15], [8.67, 10.0, 6.92], [7.81, 4.66, 7.73], [8.21, 4.2, 4.7], [7.24, 7.49, 7.06], [10.65, 4.77, 5.42], [10.47, 2.64, 3.52], [2.05, 1.98, 9.06], [9.27, 2.32, 10.51], [5.54, 6.45, 1.0], [6.06, 3.38, 6.08], [7.84, 0.44, 1.28], [10.66, 6.68, 3.59], [6.19, 0.04, 3.15], [3.01, 6.98, 9.14], [9.51, 8.85, 1.67], [4.55, 1.86, 7.71], [7.03, 8.32, 1.93], [6.5, 10.24, 9.51], [3.57, 6.38, 3.07], [7.85, 7.87, 10.18], [0.38, 0.27, 7.35], [1.88, 2.67, 1.49], [2.31, 9.27, 6.81], [9.48, 9.32, 4.58], [10.19, 7.92, 7.01], [4.41, 3.33, 1.45], [3.41, 3.97, 9.81], [4.43, 8.82, 1.23], [10.6, 0.58, 1.89], [6.36, 2.25, 10.72], [8.36, 5.84, 2.66], [2.68, 6.04, 0.82], [5.33, 9.26, 6.68], [5.4, 7.6, 9.29], [2.18, 2.52, 6.59], [5.28, 2.39, 3.86]]}}, "density": {"method": "The volume that VASP's r²SCAN+rVV10 gave after the learned potential's quench.", "known_error": "It was 4% from the measured density (root mean square) in 45 oxide glasses and dense films.", "g_per_cm3": 8.55}, "thermal_conductivity": {"method": "Calculated by the harmonic theory of Allen and Feldman, in r²SCAN+rVV10 without spin, by our plane-wave PAW DFT code. That relaxed the cell's atoms again at its volume, to 0.003 eV/Å, and found its force constants by perturbation theory, at 500 eV and Γ. They were interpolated to 4×4×4 wavevectors, with the long-ranged forces of the Born charges. A mode's diffusivity sums its couplings to the others by the heat flux, and we gave that sum's delta function a Gaussian's standard deviation of 1.2 meV, which is four spacings of the lower half of the modes. The modes have Bose–Einstein statistics, and the structure is frozen at every temperature. Anharmonicity, the long free paths of sound waves, any electrons' heat and a film's interfaces are left out.", "known_error": "It usually reads low, and it failed its check on films. For about 55 bulk oxide glasses at room temperature, it gave a median 0.8 of the measured value, and 0.65 to 1.1 for eight in ten. About a quarter of those were measured as diffusivities, which we multiplied by our own heat capacities. For 19 oxide and nitride films the median was 0.8 too, but that range was 0.5 to 1.6, and it predicted the changes between one laboratory's films no better than assuming none. In–Zn and In–Ga–Zn oxides read 0.45 to 0.75, and no oxide of Hf or Zr could be checked. Other temperatures are nearly unchecked, and the cold values can be much lower still, as Si₃N₄'s was at 100 K.", "at_300_k_w_per_m_k": 0.826, "along_x_y_and_z_at_300_k_w_per_m_k": [0.798, 0.831, 0.848], "by_temperature_w_per_m_k": {"100 K": 0.385, "150 K": 0.541, "200 K": 0.665, "250 K": 0.758, "300 K": 0.826, "400 K": 0.913, "500 K": 0.962, "600 K": 0.992}}, "dielectric_response": {"method": "Perturbation theory in r²SCAN+rVV10 by our DFT code, on a shifted 2×2×2 mesh, with the ions' part from the harmonic modes at Γ. One soft mode can dominate that part in a cell.", "known_error": "These weren't themselves checked against measurements. In 356 oxide cells both constants were a median 2% above those of a method in VASP, whose static constant erred by about 25% against measured oxides. That one was 1.6 to 1.8 times too high for five of nine films with much La or Zr, and only 0.4 to 0.6 of the four highest measured constants, those of Nb₂O₅, SrTa₂O₆, LaLuO₃ and a bismuth borate.", "electronic_dielectric_constant": 4.1, "static_dielectric_constant": 19.2, "mean_born_charges_e": {"Al": 3.01, "Hf": 4.91, "O": -2.39}}, "run_times": ["r²SCAN+rVV10 relaxation, perturbation theory with a field and Allen–Feldman sums in our DFT code (102 atoms): 887 s on 16 vCPUs (AMD EPYC)."]}